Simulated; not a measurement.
{"what": "Modifying a surface, as before an etch: OH replaced by Br, on hydroxylated monoclinic ZrO₂(-111), with 4.5 bridging OH per nm²", "coverage": "2 exchanges in the cell, which is 1.5 per nm², or 2/3 for each (1×1) cell of the unreconstructed face", "series": "The coverage changes, through 1, 2, 4 and 6 in the cell.", "method": "Plane-wave PAW DFT in our DFT code, with a smooth cutoff centred on 570 eV, a Γ-centred 2×2 mesh, a dipole correction, and Gaussian smearing of 0.02 eV, extrapolated to zero. Slabs and gases were relaxed in r²SCAN+rVV10. RPBE, rev-vdW-DF2 and HSE06 are single points on the r²SCAN+rVV10 structures and lattice, and of those only rev-vdW-DF2 has dispersion. The cell keeps the untreated lattice, so a modified layer can be strained. Energies have no zero-point, thermal or spin–orbit terms, and none is a barrier. Each slab's energy had a search for lower electronic states, spin-polarised ones included (a lighter one in HSE06). Each gas is the lowest of a few shapes, in each functional's own lowest spin, which needn't be the measured ground state.", "starting_surface": "Zr₃₆H₁₂O₇₈, over 133.1 Å². The slab was cut from the bulk crystal, with 3 trilayers, of which the lowest is held. Water was split on it, at places that were sought with the learned potential PET-MAD and ranked in r²SCAN+rVV10. Its back has the same ending, which is held too. Every OH bridges two Zr, whereas half of those on the like face of HfO₂ are terminal, so the two differ in their sites as well as their cation.", "search": "Basin hopping with short anneals, on the learned potentials PET-MAD-XS and PET-MAD-S (1.6), which have no spin, tried 5,029 structures, with the added atoms on the surface, in its bonds and beneath it. The lowest structures on like materials and with other added elements were also tried here, first on a learned potential. The surface's own atoms could move, but none was added or lost beyond the exchange, which fixes only the net composition. A structure didn't count if a molecule had come off (but for a hydride that hydrogen bonds hold), if two like added atoms had bonded, if one lay among the held atoms, or if it stood over 6 Å above the starting top. DFT calculated 16 of them and relaxed 16, with PET-MAD-S choosing the optimiser's steps. The lowest in this cell needn't be the real surface's form, nor one that it can reach.", "known_errors": "This surface's values haven't been checked against measurements. On elemental metals, r²SCAN+rVV10 overbound 14 measured adatoms by a mean 12% of their bonds (0.41 eV), and RPBE erred by 5%. Against nine measured enthalpies of reactions among main-group gases, the bare electronic energies were off by a mean 2% (0.16 eV) in r²SCAN+rVV10, 8% in RPBE, 5% in rev-vdW-DF2 and 2% in HSE06. Against four of tungsten's fluorides, which also lack spin–orbit coupling, r²SCAN+rVV10 overbound by a mean 7% (0.9 eV). Removal energies haven't been checked against measurements, and aren't etch rates. They can jump by several eV between coverages, with how well the hole heals. Of about 1,600 whose remaining atoms another calculation also reached, a fifth were over 10% lower with the rest in its lowest known form. RPBE's removal energies can be far below the others'. In one test each on Si, TiN and HfO₂, relaxing the slabs in RPBE at its own volume raised them by 1, 5 and 19% (up to 0.65 eV), which closed under a fifth of that difference. A second search, twice as hard and from another seed, ended over 0.05 eV a cell above or below the first in 3 of 78 plain overlayers, and in 33 of 76 rebuilt layers. Those 33 differed by a median 3% of the mean reaction energy (0.04 eV), and four by over 10%. On the same structures and one k-point, VASP differed from our DFT code by a mean 0.7% in both 173 reaction energies (0.01 eV) and 100 removal energies (0.03 eV).", "lowest_structure_in_r²SCAN+rVV10": "The added atoms lie on the surface, and break none of its back bonds.", "reaction_energies_eV (negative is downhill)": [{"reaction": "OH(surface) + HBr(g) → Br(surface) + H₂O(g)", "mean_from_the_starting_surface": {"r²SCAN+rVV10": -0.72, "RPBE": -0.58, "rev-vdW-DF2": -0.64, "HSE06": -0.72}, "methods_on_its_sign": "they agree", "mean_from_1_to_2_in_the_cell": {"r²SCAN+rVV10": -0.7, "RPBE": -0.55, "rev-vdW-DF2": -0.61, "HSE06": -0.69}}, {"reaction": "OH(surface) + 1/2 Br₂(g) → Br(surface) + 1/2 O₂(g) + 1/2 H₂(g)", "mean_from_the_starting_surface": {"r²SCAN+rVV10": 1.24, "RPBE": 1.3, "rev-vdW-DF2": 1.34, "HSE06": 1.35}, "methods_on_its_sign": "they agree"}], "the_modified_layer": {"about": "All in r²SCAN+rVV10, as means over each group. For the surface's own atoms, two numbers are the values before and after the modification. Bonds are judged by distance. A back bond joins two of the starting surface's atoms, other than H and terminal groups, and counts as broken once it's 25% longer or another atom has gone into it. ICOHP (more negative for a stronger covalent bond, and not a bond energy) and the bond order ICOBI come from our DFT code's own, still provisional projection, and compare only between bonds of the same elements. Bader's charges are left out where their basins are in doubt. Löwdin's depend on the projection, and show only trends.", "added_atoms": [{"atoms": "2 Br, bonded to 1 Zr", "height_over_those_Å": 2.47, "Bader_charge_e": -0.71, "Löwdin_charge_e": -0.43, "Br–Zr": {"length_Å": 2.779, "ICOHP_eV": -2.8, "ICOBI": 0.5}}], "lowest_and_highest_added_atom_over_the_starting_top_Å": [0.32, 0.33], "mean_distance_to_the_nearest_like_added_atom_Å": {"Br": 6.7}, "the_surface's_atoms": [{"atoms": "2 Zr, bonded to 1 Br of the added atoms", "rise_Å": -0.04, "Bader_charge_e": [2.67, 2.63], "change_of_Löwdin_charge_e": -0.08, "back_bonds_an_atom": {"before": 7.0, "kept": 6.0, "lost_in_the_exchange": 1.0}, "kept_back_bonds": {"to": "O", "length_Å": [2.177, 2.161], "ICOHP_eV": [-3.87, -4.01], "ICOBI": [0.515, 0.533]}}], "broken_back_bonds_in_the_cell": 0}, "levels_eV": {"about": "The edges are the highest filled and lowest empty levels on the mesh, from the vacuum over the top face. The whole slab's are often states of its untreated back, so the upper half's take only levels with a third or more of their weight above about the starting slab's middle, and can jump by 1 eV or more as a level crosses that share. They are a thin slab's, which may be surface states, and aren't the bulk's ionisation energy or electron affinity.", "edges": {"r²SCAN+rVV10": {"before": {"whole_slab": [-6.5, -2.13], "upper_half": [-6.5, -2.13]}, "after": {"whole_slab": [-6.86, -2.87], "upper_half": [-6.86, -2.87]}}, "HSE06": {"before": {"whole_slab": [-7.2, -1.72], "upper_half": [-7.2, -1.72]}, "after": {"whole_slab": [-7.4, -2.47], "upper_half": [-7.4, -2.47]}}}, "rise_of_the_vacuum_level_over_the_held_atoms'_potential": {"r²SCAN+rVV10": 0.73, "RPBE": 0.73, "rev-vdW-DF2": 0.68, "HSE06": 0.74}}, "other_structures": {"others_that_r²SCAN+rVV10_relaxed_to_within_0.01_to_0.2_eV_a_cell": 1, "some_with_other_sites_or_bonds (which needn't be the next lowest)": [{"r²SCAN+rVV10_energy_above_this_one_eV_a_cell": 0.08, "added_atoms": "2 Br bonded to 1 Zr. Broken bonds of the surface's own: 1. New ones: 1."}]}, "structure": {"about": "Relaxed in r²SCAN+rVV10, in Cartesian Å, and without its 80 deepest atoms.", "cell": [[11.97, 0.0, 0.0], [-4.981, 11.115, 0.0], [0.0, 0.0, 30.0]], "added": ["Br 2.51 6.99 12.76", "Br 8.09 3.29 12.75"], "others": ["H 1.05 9.43 12.49", "H 6.66 5.67 12.45", "H 1.90 0.21 12.44", "H 0.93 3.15 12.33", "O -2.63 10.59 12.01", "O 0.43 2.59 11.74", "O 1.06 10.03 11.73", "O 6.73 6.31 11.72", "O 3.32 1.81 11.11", "O -2.27 5.45 11.06", "O 4.05 9.20 11.06", "O 9.78 1.60 10.89", "O 4.14 5.31 10.87", "O 6.53 8.95 10.81", "O 0.20 5.20 10.79", "O -1.46 8.94 10.79", "Zr -0.67 10.99 10.78", "O 5.78 1.53 10.75", "Zr -1.26 3.57 10.72", "Zr 5.08 7.32 10.72", "Zr 5.27 10.74 10.39", "Zr 4.58 3.33 10.36", "Zr -1.05 6.99 10.35", "Zr -3.52 9.51 10.33", "Zr 7.70 2.07 10.29", "Zr 2.10 5.79 10.28", "O 0.27 0.22 10.24", "O 0.92 7.59 10.09", "Zr 2.19 9.20 10.07", "O 6.54 3.91 10.07", "Zr 7.87 5.48 10.07", "Zr 1.56 1.79 10.02", "O -3.19 7.46 9.69", "O 8.11 0.08 9.69", "O 2.46 3.78 9.67", "O 3.35 7.37 9.46", "O 8.97 3.64 9.46", "O -2.30 11.09 9.39", "O 0.47 10.30 9.19", "O -0.20 2.87 9.17", "O 6.14 6.64 9.17", "O 5.22 10.32 8.45"]}, "run_times": ["r²SCAN+rVV10 relaxation of the starting surface in our DFT code, with other functionals' single points (126 atoms): 609 s on 16 vCPUs (AMD EPYC).", "r²SCAN+rVV10 relaxations of a gas in our DFT code, with other functionals' single points, 5 runs (2 to 3 atoms): 29 to 800 s each on 8 vCPUs (AMD EPYC).", "r²SCAN+rVV10 relaxations with the treatment undone, in our DFT code (126 atoms): 644 s on 16 vCPUs (Intel Xeon).", "HSE06 single points in our DFT code, from r²SCAN+rVV10's states (126 atoms): 54 s on one H200.", "basin hopping on the learned potentials PET-MAD-XS and PET-MAD-S (1.6), 2 runs (124 atoms): 986 to 1,496 s each on 16 vCPUs (AMD EPYC).", "r²SCAN+rVV10 relaxations of a coverage's candidates in our DFT code, with other functionals' single points (124 atoms): 5,683 s on 16 vCPUs (Intel Xeon).", "relaxations with a learned potential, and not DFT, 2 runs (124 atoms): 1 to 3 s each on one shared H100.", "a look for atoms to remove, on the learned potential PET-MAD-S (1.6): 3 s on 16 vCPUs (Intel Xeon).", "HSE06 single points in our DFT code, from r²SCAN+rVV10's states (124 atoms): 2,626 s on 32 vCPUs (Intel Xeon)."]}